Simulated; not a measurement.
{"formula": "Zr6CN", "space_group": "P-31c", "property": "orbital make-up of the electronic states", "method": {"name": "r²SCAN, with Löwdin's projections of the states", "program": "our DFT code", "known_error": "In our tests on 61 crystals, our DFT code and VASP agreed within 0.05 eV on a centre and 1 point on a share nine times in ten, but another choice of orbitals often changes a share by 10 to 60% of itself, and typically moves a centre by 0.1 eV, or by 0.3 for an early metal's d and 0.7 for a metal's p."}, "notes": ["Our DFT code projects the states on free atoms' orbitals, made orthogonal by Löwdin's method, and our own script averages over energy, so counts and shares are approximate.", "A shell's centre is the mean energy of the middle 80% of its filled states, over all its element's atoms, and its marks are the means around their 10% and 90% points. Its count includes its share of the bonds, so a formally empty shell has one too.", "What a shell has below the lowest energy that is counted, as in the 2s bands of N, O and F, is left out, so its count can be short.", "Energies are from the Fermi level, and states are counted down to −12 eV. A shell may have gaps between its marks, so its centre is a mean and needn't be a level. Weight in a distant band can pull a mark far out, and the centre too.", "Densities of states are of both spins, and are converged to about 5%, except beside narrow peaks and in dips. Those at the Fermi level are averaged over about 0.1 eV, so beside a steep edge they take in its tail.", "The rest of the states lies in shells that aren't named, such as most elements' outer s, or in no orbital, as between the atoms. Most metals' empty p shells aren't projected on, so their neighbours' counts and shares take in part of that weight."], "values": {"filled_shells": {"Zr 4d": {"electrons_per_atom": 2.9, "centre_eV": -1.53, "lower_mark_eV": -4.4, "upper_mark_eV": -0.2}, "C 2p": {"electrons_per_atom": 3.3, "centre_eV": -2.91, "lower_mark_eV": -4.2, "upper_mark_eV": -1.2}, "N 2p": {"electrons_per_atom": 4.1, "centre_eV": -4.57, "lower_mark_eV": -5.1, "upper_mark_eV": -2.5}}, "states_at_the_fermi_level_per_eV_per_atom": 0.8, "mean_states_per_eV_per_atom_in_ranges_from_the_fermi_level": {"−1.5 to 0 eV": 1.05, "−0.3 to 0 eV": 1.16, "0 to 0.3 eV": 0.48, "0 to 1.5 eV": 0.68}, "shares_at_the_fermi_level_percent": {"Zr 4d": 84, "C 2p": 3, "N 2p": 2, "the rest": 12}, "states_at_the_fermi_level_per_eV_per_atom_of_its_element": {"Zr 4d": 0.9, "C 2p": 0.18, "N 2p": 0.1}}, "structure": {"cell": {"a": 5.715, "c": 10.59}, "sites": [["Zr", "12i", 0.0152, 0.3325, 0.1236], ["C", "2c", "1/3", "2/3", 0.25], ["N", "2b", 0, 0, 0]], "relaxed_in": "r²SCAN", "starting_structure": "a calculated one from the Alexandria database"}, "ground_state": {"method": "r²SCAN", "program": "our DFT code", "energy_above_hull_meV_per_atom": 67, "magnetic_order": "none"}, "notes_on_the_results": {"notes": ["Within 1.5 eV of the Fermi level the density of states, per eV and atom and averaged over about 0.1 eV, is highest (1.22) at −0.75 eV. It stays above half of that from −1.68 to +0.08 eV, which reaches beyond those 1.5 eV. Within 1.5 eV of the Fermi level it is lowest (0.40) at +0.20 eV."]}, "run_times": {"this_property": ["Our DFT code, r²SCAN single point with density of states (16 atoms, 196 k-points, 1,183-point k-mesh for the density of states): 26 s on 16 vCPUs (AMD EPYC)."]}}